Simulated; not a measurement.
{"formula": "KAcSiS4", "space_group": "P2_1/m", "property": "effective masses", "method": {"name": "r²SCAN+rVV10 without spin–orbit coupling or phonons, as the bare bands' conductivity masses, averaged over each edge's carriers at 300 K", "program": "The DFT code and BoltzTraP2 26.3.1", "known_error": "In our tests against HSE06 with spin–orbit coupling, r²SCAN's mean masses were 8% off for the electrons of 12 semiconductors and 13% off for the holes of nine, which were mostly too light."}, "notes": ["A carrier's mass is the harmonic mean over directions.", "The distance to the next band is the least at one k-point, among the states within 0.1 eV of the edge.", "Values are capped at 50 mₑ. A heavier mass is only rough, and the interpolation's noise can make it far too light.", "Coordinates of k are in the reciprocal axes of the conventional cell.", "The remaining notes are on the crystal's structure and ground state.", "The gap in r²SCAN+rVV10 is typically 20 to 30% too narrow, by our tests."], "values": {"electron_mass_mₑ": 1.2, "electron_masses_by_direction_mₑ": {"along b": 0.74, "at 9° from [10−1]": 1.2, "at 7° from [101]": 2.7}, "electron_density_of_states_mass_mₑ": 1.6, "effective_density_of_conduction_states_at_300_K_per_cm3": 5.2e+19, "conduction_bottom_at": "zone-boundary point k = (0.5, 0, 0)", "distance_to_the_next_conduction_band_eV": 0.6, "hole_mass_mₑ": 0.88, "hole_masses_by_direction_mₑ": {"along b": 0.3, "at 5° from [10−1]": "over 50", "at 11° from [101]": "over 50"}, "hole_density_of_states_mass_mₑ": 4.9, "effective_density_of_valence_states_at_300_K_per_cm3": 2.8e+20, "valence_top_at": "Γ", "distance_to_the_next_valence_band_eV": 0.21}, "structure": {"cell": {"a": 6.686, "b": 6.636, "c": 8.691, "beta": 107.13}, "sites": [["K", "2e", 0.2169, 0.25, 0.4315], ["Ac", "2e", 0.2669, 0.25, 0.9488], ["Si", "2e", 0.7047, 0.25, 0.8003], ["S", "2e", 0.8723, 0.25, 0.0536], ["S", "2e", 0.9028, 0.25, 0.653], ["S", "4f", 0.4993, 0.0016, 0.2411]], "relaxed_in": "r²SCAN+rVV10", "starting_structure": "a calculated one from the Alexandria database"}, "ground_state": {"method": "r²SCAN+rVV10", "program": "dft", "energy_above_hull_meV_per_atom": 0, "magnetic_order": "none"}, "notes_on_the_results": {"notes": ["Holes, whose edge lies at Γ: 0.30 mₑ along b, 54 at 5° from [10−1] and 280 at 11° from [101], with a harmonic mean of 0.88. Their density-of-states mass, with all bands and valleys, is 4.95 mₑ. At the edge's own wavevector, the next band lies 0.31 eV lower. Among the states within 0.1 eV of the edge, that vertical distance falls to about 0.21 eV."]}, "run_times": {"this_property": ["r²SCAN+rVV10 single point with band energies, 6 runs (14 atoms, 24 k-points): from 22 s (bands at 48 k-points) to 29 s (bands at 320 k-points) on 16 vCPUs, summing to 2.4 min.", "r²SCAN+rVV10 single point with band energies (14 atoms, 24 k-points, bands at 1 k-point): 33 s on 4 vCPUs (Intel Xeon).", "BoltzTraP2, band interpolation and Boltzmann transport (14 atoms, 6 bands, 750 irreducible k-points): 22 s on 4 vCPUs (AMD EPYC).", "Together these used 43 vCPU-minutes."]}}